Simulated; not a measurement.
{"formula": "Ti2Ta8Ir", "space_group": "C2/m", "property": "electric field gradients and quadrupole couplings", "method": {"name": "r²SCAN", "program": "dft", "known_error": "These runs use the DFT code's usual PAW data, as the ground state did."}, "notes": ["The gradients are for atoms at rest. Vzz is the tensor's principal value of largest size. A coupling is the size of eQVzz/h, for the isotope's tabulated quadrupole moment Q (Stone, IAEA, INDC(NDS)-0833, 2021). A site's number counts its element's sites in the structure's order.", "Spin–orbit coupling is left out, which can move the gradients at and beside Ta and Ir. In our tests it moved some heavy elements' by next to nothing, and Bi's in Bi₂Se₃ by over half.", "The gradients are those of the magnetic state, whose order, uneven filling of the orbitals or slight distortion can give a site a gradient or an asymmetry that the structure's symmetry forbids. Where it makes a site's atoms differ, the largest is given. An NQR line leaves out the hyperfine field of that order, which would split it."], "caution": "Some of these results are doubtful; see the notes after them.", "structure": {"cell": {"a": 15.328, "b": 4.604, "c": 5.399, "beta": 90.13}, "sites": [["Ti", "4i", 0.3618, 0, 0.1866], ["Ta", "4i", 0.0899, 0, 0.5529], ["Ta", "4i", 0.1792, 0, 0.0902], ["Ta", "4i", 0.2725, 0, 0.641], ["Ta", "4i", 0.4554, 0, 0.7283], ["Ir", "2a", 0, 0, 0]], "relaxed_in": "r²SCAN", "starting_structure": "a calculated one from the Alexandria database"}, "values": {"sites": {"Ti": {"Vzz_1e21_V_per_m2": -1.56, "asymmetry": 0.53, "isotope": "49Ti", "quadrupole_coupling_size_MHz": 9.33, "highest_NQR_line_MHz": 1.94}, "Ta1": {"Vzz_1e21_V_per_m2": -9.5, "asymmetry": 0.85, "isotope": "181Ta", "quadrupole_coupling_size_MHz": 728, "highest_NQR_line_MHz": 144}, "Ta2": {"Vzz_1e21_V_per_m2": 5.34, "asymmetry": 0.38, "isotope": "181Ta", "quadrupole_coupling_size_MHz": 409, "highest_NQR_line_MHz": 86.4}, "Ta3": {"Vzz_1e21_V_per_m2": 3.41, "asymmetry": 0.77, "isotope": "181Ta", "quadrupole_coupling_size_MHz": 262, "highest_NQR_line_MHz": 52.5}, "Ta4": {"Vzz_1e21_V_per_m2": -7.11, "asymmetry": 0.54, "isotope": "181Ta", "quadrupole_coupling_size_MHz": 545, "highest_NQR_line_MHz": 113}, "Ir": {"Vzz_1e21_V_per_m2": 3.67, "asymmetry": 0.25, "Vzz_axis": "at 46° to its shortest bond (to Ta)", "isotope": "191Ir", "quadrupole_coupling_size_MHz": 72.3, "highest_NQR_line_MHz": 36.5}}}, "ground_state": {"method": "r²SCAN", "program": "dft", "energy_above_hull_meV_per_atom": 80, "magnetic_order": "antiferromagnetic", "kind_of_order_is_decided_in_this_method": false}, "notes_on_the_results": {"notes": ["By Löwdin's projections in the DFT code, Ir's d orbitals hold 7.82 electrons, and dxy + dx²−y² − (dxz + dyz)/2 − dz² is +0.03, with z along the axis of Vzz. These counts move charge from anions to cations, so they compare only between sites with like neighbours, and to about 0.03 electron. A positive imbalance makes Vzz more positive, but uneven p orbitals, which aren't counted, often outweigh it.", "The gradient at Ir is less sure than the known error says.", "At Ti, Ta1, Ta2, Ta3 and Ta4, a coarser mesh of k-points may change the gradient by up to a quarter, or by 0.04 × 10²¹ V/m² where it is small.", "Where the asymmetry is near 1, Vzz's sign and axis say little.", "The remaining notes are on the crystal's structure and ground state.", "The magnetic order is undecided, since the lowest states are too close to rank with confidence. DFT often gives a metal weak moments that the real one lacks, so this one's may not be real."]}, "run_times": {"this_property": ["r²SCAN single point with electric field gradients (11 atoms, 1,050 k-points, spin-polarised): 6.5 min on 16 vCPUs (Intel Xeon).", "r²SCAN single point with electric field gradients on a coarser k-mesh as a check (11 atoms, 480 k-points, spin-polarised): 8.3 min on 16 vCPUs (Intel Xeon).", "r²SCAN single point (11 atoms, 480 k-points, spin-polarised): 2.7 min on 16 vCPUs (AMD EPYC).", "Together these used 4.7 vCPU-hours."]}}